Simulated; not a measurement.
{"formula": "Cd2SnO4", "space_group": "Pbam", "property": "the band gap in LAK, TASK, mTASK or HLE17, semilocal stand-ins for a hybrid", "method": {"name": "a meta-GGA made for gaps, starting from the crystal as relaxed in r²SCAN", "program": "VASP 6.6.1", "settings": {"functional": "HLE17"}, "run_in": "HLE17", "in_general": "Each meta-GGA is self-consistent on the ground state's structure and magnetic order, without spin–orbit coupling. Against measured gaps, our mean signed errors for s–p semiconductors and for insulators over 4.5 eV were: TASK +0.1 and −0.5 eV, mTASK +0.4 and +0.5, LAK −0.2 and −2.4, HLE17 −0.3 and −1.7, and r²SCAN −0.6 and −2.5. All were low for oxides with empty d shells, and TASK averaged −0.7 in oxides and fluorides. VASP gives the levels, and our own scripts find the band edges. Any check in GPAW calls Libxc through a wrapper of our own for LAK and HLE17, and makes some of its PAW files afresh.", "caveats": ["HLE17's authors scaled its exchange and correlation empirically, partly to match semiconductors' measured band gaps, and this crystal may have been among those used."]}, "values": {"band_gap_in_HLE17_in_eV": 1.55, "excess_of_the_least_direct_gap_over_the_band_gap_in_HLE17_in_eV": 0.03}, "structure": {"cell": {"a": 5.586, "b": 9.935, "c": 3.2}, "sites": [["Cd", "4g", 0.06, 0.3233, 0], ["Sn", "2b", 0, 0, 0.5], ["O", "4g", 0.2343, 0.0408, 0], ["O", "4h", 0.1361, 0.8082, 0.5]], "relaxed_in": "r²SCAN", "starting_structure": "a measured one from the Crystallography Open Database"}, "notes_on_the_results": {"notes": ["Band gap in HLE17, by VASP, on the structure that r²SCAN gave: 1.55 eV, indirect, from the zone-boundary point k = (0, 0, 0.5) to Γ. The least direct gap is 1.58 eV, at Γ. Here k is in the reciprocal axes of the conventional cell.", "Band gap in r²SCAN itself, by our DFT code in the ground state: 1.13 eV, indirect, from the zone-boundary point k = (0, 0, 0.5) to Γ."]}, "run_times": {"this_calculation": ["VASP, HLE17 ground state and band-edge search (14 atoms, 60 k-points): 2.7 min on 16 vCPUs (AMD EPYC)."]}}